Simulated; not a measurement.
{"formula": "Ca2Ir3AgSn4", "space_group": "P-4m2", "property": "Mössbauer parameters", "of": {"nucleus": "119Sn"}, "method": {"name": "r²SCAN", "program": "dft", "known_error": "In our tests its isomer shifts missed 27 measured ones by 0.12 mm/s on average, and its splittings were typically a quarter off, and too large for tin(II)."}, "notes": ["The parameters are for atoms at rest. Velocities are for the γ ray of 23.87 keV. The splitting has the sign of eQVzz, for the excited level's tabulated quadrupole moment Q of −132 mb (Stone, IAEA, INDC(NDS)-0833, 2021). A site's number counts its element's sites in the structure's order.", "The isomer shift is against CaSnO₃ or SnO₂, from the density at the nucleus by a straight line that is fitted to the measured shifts of 27 sites. How well it ranks similar crystals hasn't been tested.", "Spin–orbit coupling is left out, which can move the gradients at and beside Ir and Sn. In our tests it moved some heavy elements' by next to nothing, and Bi's in Bi₂Se₃ by over half."], "structure": {"cell": {"a": 4.469, "c": 11.046}, "sites": [["Ca", "2g", 0, 0.5, 0.2534], ["Ir", "1a", 0, 0, 0], ["Ir", "2g", 0, 0.5, 0.6306], ["Ag", "1b", 0.5, 0.5, 0], ["Sn", "1c", 0.5, 0.5, 0.5], ["Sn", "1d", 0, 0, 0.5], ["Sn", "2g", 0, 0.5, 0.8647]], "relaxed_in": "r²SCAN", "starting_structure": "a calculated one from the Alexandria database"}, "values": {"sites": {"Sn1": {"isomer_shift_mm_per_s": 1.55, "quadrupole_splitting_mm_per_s": 0.54, "Vzz_1e21_V_per_m2": -6.51, "asymmetry": 0, "Vzz_axis": "along c"}, "Sn2": {"isomer_shift_mm_per_s": 1.56, "quadrupole_splitting_mm_per_s": 0.6, "Vzz_1e21_V_per_m2": -7.27, "asymmetry": 0, "Vzz_axis": "along c"}, "Sn3": {"isomer_shift_mm_per_s": 1.67, "quadrupole_splitting_mm_per_s": -1.0, "Vzz_1e21_V_per_m2": 11.3, "asymmetry": 0.64, "Vzz_axis": "at right angles to c"}}, "mean_isomer_shift_mm_per_s": 1.61}, "ground_state": {"method": "r²SCAN", "program": "dft", "energy_above_hull_meV_per_atom": 93, "magnetic_order": "none"}, "notes_on_the_results": {"notes": ["By Löwdin's projections, Sn1's valence shell holds 1.35 s and 2.73 p electrons, of which the p orbital along the axis of Vzz holds 1.02 electrons, and the two across it 0.85 each on average; Sn2's valence shell holds 1.36 s and 2.72 p electrons, of which the p orbital along the axis of Vzz holds 1.02 electrons, and the two across it 0.85 each on average; Sn3's valence shell holds 1.45 s and 3.03 p electrons, of which the p orbital along the axis of Vzz holds 1.02 electrons, and the two across it 1.01 each on average. These counts move charge from anions to cations, so they compare only between sites with like neighbours, and to about 0.03 electron. In our tests an imbalance of under 0.2 electron followed the gradient poorly. In a few test crystals an s electron was worth about +3.6 mm/s of shift, and a p electron −0.4."]}, "run_times": {"this_property": ["r²SCAN single point with electric field gradients (10 atoms, 1,690 k-points): 37 s on 16 vCPUs (Intel Xeon).", "r²SCAN single point with electric field gradients (10 atoms, 784 k-points): 75 s on 4 vCPUs (Intel Xeon).", "r²SCAN single point (10 atoms, 384 k-points): 73 s on 4 vCPUs (Intel Xeon).", "Together these used 20 vCPU-minutes."]}}